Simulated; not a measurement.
{"formula": "MoO3", "space_group": "Pc", "property": "Bader charges", "method": {"name": "r²SCAN+rVV10, with Bader's analysis of the density", "program": "our DFT code", "known_error": "In our tests on over 100 crystals, our DFT code's and VASP's mean charges of an element differed by 0.01 e in the median, and by about 0.3 e at most, in perchlorates, where our DFT code's match a calculation with all the electrons."}, "notes": ["Sites are numbered by element in the order of the structure's list, and are given only where an element's atoms differ by 0.05 e or more.", "A Bader charge is not an oxidation state: in a salt it's usually smaller, and in an alloy it also counts how the atoms share the space.", "Our own script averages the atoms' charges, and gives any maximum of the density on a bond between two like atoms of a non-metal or metalloid to those atoms.", "The remaining notes are on the crystal's structure and ground state.", "The gap in r²SCAN+rVV10 is typically 20 to 30% too narrow, by our tests."], "caution": "The crystal's structure or ground state is in some doubt; see the notes after the results.", "structure": {"cell": {"a": 8.363, "b": 4.878, "c": 5.328, "beta": 112.34}, "sites": [["Mo", "2a", 0, 0.23, 0], ["Mo", "2a", 0.4989, 0.2696, 0.2446], ["O", "2a", -0.024, 0.5398, 0.1695], ["O", "2a", 0.107, -0.0299, 0.8019], ["O", "2a", 0.2937, 0.39, 0.1203], ["O", "2a", 0.482, 0.0244, 0.9339], ["O", "2a", 0.6026, 0.5064, 1.0299], ["O", "2a", 0.8024, 0.0815, 0.8817]], "relaxed_in": "r²SCAN+rVV10", "starting_structure": "a calculated one from the Materials Project"}, "values": {"mean_charges_e": {"Mo": 2.83, "O": -0.94}, "charges_of_unlike_sites_e": {"O1": -1.02, "O2": -1.0, "O3": -0.83, "O4": -0.99, "O5": -1.0, "O6": -0.82}, "mean_basin_volumes_Å3": {"Mo": 9.3, "O": 13.6}}, "ground_state": {"method": "r²SCAN+rVV10", "program": "our DFT code", "energy_above_hull_meV_per_atom": 79, "magnetic_order": "none"}, "notes_on_the_results": {"notes": ["The remaining notes are on the crystal's structure and ground state.", "The crystal's relaxation moved far from the starting structure.", "The crystal lies 79 meV per atom above another structure of this formula, in space group P2_1/c."]}, "run_times": {"this_property": ["Our DFT code, r²SCAN+rVV10 single point with Bader charges (16 atoms, 192 k-points): 17 s on 16 vCPUs (AMD EPYC)."]}}